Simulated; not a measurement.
{"formula": "PuNi2", "space_group": "Fd-3m", "property": "optical response and colour of a metal", "method": {"name": "r²SCAN", "program": "dft", "known_error": "In our tests on 21 metals, its reflectance near 633 nm missed the measured one by 4 percentage points in the median, but by 19 to 28 in copper, TiN and AuAl₂, and in an earlier test by 38 in VN."}, "notes": ["The spectrum is that of independent particles, without local fields or spin–orbit coupling. The free electrons' damping isn't calculated, but taken as 0.1 eV. The transitions between bands are smeared by 0.1 eV, and their lifetimes, which would smooth peaks and dips, are left out.", "A reflectance is a flat surface's at normal incidence, and the colour is that of its mirror reflection in daylight. They and ε are means over polarisations. The film is free-standing and has that mean ε, and the sunlight is AM1.5G. The sphere is far smaller than the wavelength, and a value for a range is a mean over photon energy.", "The lowest plasmon is taken as the first energy at which ε₁ rises through zero with an ε₂ under 2, or under 5 if that zero is sharp. The strongest peak of energy loss can lie far higher. Over 8 eV ε₁ often grazes zero, so the plasmon can be many eV wide, and another zero could have counted. Its energy hasn't been tested against measurement.", "The remaining notes are on the crystal's structure and ground state.", "A partly filled 5f shell has several states in r²SCAN, and a calculation can end in one that is up to 0.1 eV per atom above the lowest, with another gap and another ranking of the magnetic orders. In our tests, r²SCAN's volumes for metals with moments on plutonium ran from 6% too small to 10% too large.", "The ground state's moments on plutonium are the spins alone, without the orbital moments that spin–orbit coupling brings. The real moments on plutonium, and their order, may be quite different, and in many such metals they vanish.", "DFT can miss strong correlation in the 5f bands of plutonium, so the real states at the Fermi level may be quite different.", "r²SCAN can give a metal moments that are too large, or that the real one lacks, and can choose the wrong order."], "caution": "Some of these results are doubtful; see the notes after them.", "values": {"unscreened_plasma_energy_of_free_electrons_eV": 1.63, "lowest_plasmon_eV": 13.76, "interband_onset_eV": null, "reflectance_percent": {"450 nm": 56, "550 nm": 55, "633 nm": 62, "650 nm": 63}, "permittivity_at_633_nm": {"ε1": -5.2, "ε2": 27}, "interband_ε2": {"0.5 eV": 95, "0.75 eV": 71, "1 eV": 59, "1.25 eV": 55, "1.5 eV": 44, "2 eV": 26, "3 eV": 21, "5 eV": 9.2}, "plasmonic_quality_−ε1/ε2_at_633_nm": 0.19, "colour_CIELAB": {"L*": 80, "a*": 4, "b*": 1, "C*": 4}, "sunlight_absorbed_by_an_opaque_piece_percent": 37, "daylight_through_a_10_nm_film_percent": 19, "width_of_hyperbolic_range_eV": null, "absorption_of_a_small_sphere_in_water_um2_per_um3": {"400 to 700 nm": 11, "700 to 1350 nm": 3.1}, "mean_interband_ε2_from_800_to_2500_nm": 62}, "structure": {"origin_choice": 2, "cell": {"a": 7.092}, "sites": [["Pu", "8a", 0.125, 0.125, 0.125], ["Ni", "16d", 0.5, 0.5, 0.5]], "relaxed_in": "r²SCAN", "starting_structure": "a measured one from the Crystallography Open Database"}, "ground_state": {"method": "r²SCAN", "program": "dft", "energy_above_hull_meV_per_atom": 0, "magnetic_order": "antiferromagnetic"}, "notes_on_the_results": {"notes": ["The free electrons' plasma energy is 1.63 eV (1.7 at 45° from b, 1.6 along a and 1.5 at 45° from b). The mean ε₁ first rises through zero at 2.28 eV, but with an ε₂ of 22 that is too damped to count as a plasmon. The lowest zero that is sharp, or has little loss, is the plasmon at 13.76 eV.", "The mean ε₂ of the transitions between bands is already over 1 at 0.3 eV, the lowest energy that is looked at, so no onset is given. A clear window, in which it stays under 1 just above the plasmon, is looked for only where the plasmon lies under 5 eV.", "At 633 nm, depending on the polarisation, the reflectance runs from 61 to 64%, a contrast of 3 points.", "The absorption of a small sphere of it in water has no strong, clear peak between 0.5 and 5 eV, but rises to 55 μm² per μm³ by 5 eV. The sphere's plasmon needs ε₁ near −3.5 and a small ε₂.", "From 2.15 eV to 2.77 eV, ε₁ is negative for one polarisation and positive for another, and that is the widest of several such stretches. But to count as hyperbolic it has to be larger in size than ε₂ in both, and no such range is 0.05 eV wide. Within that stretch it comes nearest at 2.30 eV, where ε is −2.7 + 21i at 45° from b and 3.0 + 23i at 45° from b.", "These are the figures of the magnetic order that is given, and can change much with that order. The plasma energy and colour can be far off if the moments are false. Correlation, which makes the electrons of a narrow f band heavier, is left out, so the real plasma energies are probably lower. Its magnetic order, with its orbitals, has less symmetry than the structure, and so adds to any difference between polarisations. Domains, or warmth, would average that part out. r²SCAN misplaces the f levels of Pu, so the transitions from or to them are unreliable.", "The order of its spins splits polarisations that the structure makes alike, so its contrast between polarisations and any hyperbolic range may owe something to that order, and aren't given as values.", "The remaining notes are on the crystal's structure and ground state.", "Learned potentials relaxed some other structures of this formula and put them higher, and DFT didn't calculate them, so one may still be lower.", "Relaxing the crystal in its magnetic order failed or led to another order, so its structure is not its own minimum.", "Spin–orbit coupling takes the ground state's density of states at the Fermi level from 0.51 to 0.80 per eV per atom. So large a change may come from a sharp peak, and is then unreliable."]}, "run_times": {"this_property": ["r²SCAN single point with independent-particle optics (12 atoms, 490 k-points, 143 empty bands, spin-polarised): 2.2 h on 16 vCPUs (AMD EPYC)."]}}